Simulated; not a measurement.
{"formula": "MgCr4O8", "space_group": "R-3m", "property": "orbital make-up of the electronic states", "method": {"name": "r²SCAN+U (U = 1 eV on Cr), with Löwdin's projections of the states", "program": "our DFT code", "known_error": "In our tests on eleven compounds of Cr to Ni, VASP's U, which acts on other orbitals than our DFT code's, gave the d states 1 to 9 points more of the valence edge, in one made the lowest empty state another band's, and moved the d states' centre up by up to 0.4 eV and the anion's p down by up to 0.6 in the five where those were compared, while another choice of orbitals often changes a share by 10 to 60% of itself."}, "notes": ["Our DFT code projects the states on free atoms' orbitals, made orthogonal by Löwdin's method, and our own script averages over energy, so counts and shares are approximate.", "A shell's centre is the mean energy of the middle 80% of its filled states, over all its element's atoms, and its marks are the means around their 10% and 90% points. Its count includes its share of the bonds, so a formally empty shell has one too.", "What a shell has below the lowest energy that is counted, as in the 2s bands of N, O and F, is left out, so its count can be short.", "Energies are from the Fermi level, and states are counted down to −12 eV. A shell may have gaps between its marks, so its centre is a mean and needn't be a level. Weight in a distant band can pull a mark far out, and the centre too.", "The U lowers the filled states of the shell that it acts on and raises the empty ones, so these figures depend on its size.", "Densities of states are of both spins, and are converged to about 5%, except beside narrow peaks and in dips. Those at the Fermi level are averaged over about 0.1 eV, so beside a steep edge they take in its tail.", "The rest of the states lies in shells that aren't named, such as most elements' outer s, or in no orbital, as between the atoms. Most metals' empty p shells aren't projected on, so their neighbours' counts and shares take in part of that weight.", "The remaining notes are on the crystal's structure and ground state.", "r²SCAN+U can choose the wrong magnetic order, or give one to a crystal that really has none."], "caution": "The crystal's structure or ground state is in some doubt; see the notes after the results.", "structure": {"cell": {"a": 5.854, "c": 29.025}, "sites": [["Mg", "6c", 0, 0, 0.0635], ["Cr", "6c", 0, 0, 0.25], ["Cr", "9d", 0.5, 0, 0.5], ["Cr", "9e", 0.5, 0, 0], ["O", "6c", 0, 0, 0.1304], ["O", "6c", 0, 0, 0.3637], ["O", "18h", 0.1417, 0.8583, 0.2032], ["O", "18h", 0.1524, 0.8476, 0.7065]], "relaxed_in": "r²SCAN+U (U = 1 eV on Cr)", "starting_structure": "a calculated one from the Open Quantum Materials Database"}, "values": {"filled_shells": {"Cr 3d": {"electrons_per_atom": 4.0, "centre_eV": -2.91, "lower_mark_eV": -5.7, "upper_mark_eV": -0.6}, "O 2p": {"electrons_per_atom": 5.0, "centre_eV": -3.77, "lower_mark_eV": -5.6, "upper_mark_eV": -1.6}}, "states_at_the_fermi_level_per_eV_per_atom": 0.14, "mean_states_per_eV_per_atom_in_ranges_from_the_fermi_level": {"−1.5 to 0 eV": 0.51, "−0.3 to 0 eV": 0.14, "0 to 0.3 eV": 0.28, "0 to 1.5 eV": 0.1}, "shares_at_the_fermi_level_percent": {"Cr 3d": 57, "O 2p": 40, "the rest": 3}, "states_at_the_fermi_level_per_eV_per_atom_of_its_element": {"Cr 3d": 0.26, "O 2p": 0.088}}, "ground_state": {"method": "r²SCAN+U", "program": "our DFT code", "energy_above_hull_meV_per_atom": 98, "magnetic_order": "ferrimagnetic", "kind_of_order_is_decided_in_this_method": false}, "notes_on_the_results": {"notes": ["Within 1.5 eV of the Fermi level the density of states, per eV and atom and averaged over about 0.1 eV, is highest (0.90) at −0.80 eV. It stays above half of that from −1.33 to −0.43 eV. Within 1.5 eV of the Fermi level it is lowest (0.000) at the upper end of that range.", "The remaining notes are on the crystal's structure and ground state.", "The magnetic order is undecided, since the lowest states are too close to rank with confidence.", "The electrons with a U may settle in several states, and this is the lowest that a search found in this cell.", "The crystal comes out as a metal with its U, which suits insulators: a U favours moments, and an order of charges or orbitals that would open a gap can be missed."]}, "run_times": {"this_property": ["Our DFT code, r²SCAN+U single point with density of states (26 atoms, 7×7×7 k-mesh, 13×13×13 k-mesh for the density of states, spin-polarised): 2.5 min on 16 vCPUs (AMD EPYC)."]}}